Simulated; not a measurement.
{"formula": "CoNi5Pt2", "space_group": "C2/m", "property": "plasma frequency and Fermi velocity", "method": {"name": "r²SCAN", "program": "The DFT code and BoltzTraP2 26.3.1", "known_error": "In our tests on 28 metals, its plasma frequencies missed the measured ones by 13% in the median and were mostly too high, most of all in the magnets Fe and FeSn, at 1.7 and 2.6 times the measured."}, "notes": ["BoltzTraP2 interpolated the bands from 13159 irreducible k-points. The sums over the Fermi surface are at 300 K, without spin–orbit coupling. The plasma frequency is Drude's, unscreened. All electrons are taken to have one mean free path λ, which isn't calculated. Correlations that make electrons heavier are left out.", "These are the figures of the magnetic order that is given, and can change much with that order.", "The remaining notes are on the crystal's structure and ground state.", "r²SCAN puts the magnetic metals Cr, Fe and Co too low in energy beside many of their compounds, so one that has been made can seem unstable, most of all where that element is among its competing phases.", "r²SCAN can give a metal moments that are too large, or that the real one lacks, and can choose the wrong order."], "structure": {"cell": {"a": 8.129, "b": 3.602, "c": 13.137, "beta": 97.17}, "sites": [["Co", "4i", 0.0912, 0, 0.2182], ["Ni", "4i", 0.0299, 0, 0.4086], ["Ni", "4i", 0.1517, 0, 0.0311], ["Ni", "4i", 0.3504, 0, 0.4702], ["Ni", "4i", 0.4097, 0, 0.2811], ["Ni", "4i", 0.4703, 0, 0.089], ["Pt", "4i", 0.2173, 0, 0.8471], ["Pt", "4i", 0.2826, 0, 0.6519]], "relaxed_in": "r²SCAN", "starting_structure": "a calculated one from the Alexandria database"}, "values": {"plasma_frequency_eV": 5.07, "rms_fermi_velocity_1e5_m_per_s": 3.41, "resistivity_times_mean_free_path_1e-16_ohm_m2": 9.17, "lowest_plasma_frequency_eV": 4.91, "highest_plasma_frequency_eV": 5.29, "resistivity_times_mean_free_path_along_best_axis_1e-16_ohm_m2": 8.58, "resistivity_times_mean_free_path_along_worst_axis_1e-16_ohm_m2": 9.96, "spin_polarisation_of_current_percent": 55}, "ground_state": {"method": "r²SCAN", "program": "dft", "energy_above_hull_meV_per_atom": 25, "magnetic_order": "ferromagnetic"}, "notes_on_the_results": {"notes": ["The plasma frequency is 5.29 eV at 8° from a, 5.00 along b and 4.91 at 8° from the normal to the ab plane, with a root mean square of 5.07.", "The resistivity times λ is 8.58 × 10⁻¹⁶ Ω m² along b, 9.08 at 10° from a and 9.96 at 10° from the normal to the ab plane, with a harmonic mean of 9.17.", "The mean plasma frequency is 4.47 eV for the majority spin and 2.40 eV for the minority spin, which add in squares. In these sums the two spins have 0.14 and 0.87 states per eV and atom, with root-mean-square velocities of 8.07 and 1.74 × 10⁵ m/s. With one relaxation time, the current's spin polarisation is 55%, in favour of the majority spin."]}, "run_times": {"this_property": ["r²SCAN single point with band energies, 105 runs (16 atoms, 480 k-points, spin-polarised): from 46 s (bands at 112 k-points) to 4.9 min (bands at 249 k-points) on 16 vCPUs, summing to 2.5 h.", "BoltzTraP2, band interpolation and Boltzmann transport, 4 runs (16 atoms): from 34 s (28 bands, 112 irreducible k-points) to 58 s (30 bands, 2,236 irreducible k-points) on 4 vCPUs (AMD EPYC), summing to 2.9 min.", "BoltzTraP2, band interpolation and Boltzmann transport, 2 runs (16 atoms): 2.5 min (30 bands, 6,475 irreducible k-points) and 9.2 min (29 bands, 13,159 irreducible k-points) on 32 vCPUs (AMD EPYC).", "Together these used 46 vCPU-hours."]}}